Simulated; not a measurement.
{"formula": "GeS2", "space_group": "Fdd2", "property": "infrared spectrum", "method": {"name": "r²SCAN+rVV10, from the harmonic vibrations at Γ and the Born charges, with the response to a field in r²SCAN", "program": "dft", "known_error": "In our tests of r²SCAN on 200 measured infrared and Raman lines of 41 crystals, half of the frequencies were within 1.6% and nine in ten within 7%, soft ones worst, but no intensity was compared with a measurement."}, "notes": ["By symmetry, the optical modes are 13A2, seen in Raman spectra alone; and 12A1 + 13B1 + 13B2, seen in both Raman and infrared spectra.", "The lines are at their harmonic, transverse frequencies. Stability away from Γ wasn't calculated. Only some are described one by one, mostly the strongest. Intensities are areas, averaged over directions and for a mole of the formula as it's written. A relative one has the largest as 100. Brackets give the direction of the field that is absorbed. Only the main shares of the kinetic energy are given. A line with no motion named may still stretch bonds.", "The remaining notes are on the crystal's structure and ground state.", "The gap in r²SCAN+rVV10 is typically 20 to 30% too narrow, by our tests."], "caution": "Some of these results are doubtful; see the notes after them.", "values": {"infrared_active_lines": 38, "strongest_line_cm-1": 366, "its_intensity_km_per_mol": 166, "total_intensity_km_per_mol": 785, "highest_polar_longitudinal_frequency_cm-1": 442, "lines": [{"frequency_cm-1": 37, "symmetry": "B1 (∥ a)", "relative_intensity": 0, "raman_active": true, "kinetic_energy": "S 65%, Ge 35%"}, {"frequency_cm-1": 145, "symmetry": "B2 (∥ b)", "relative_intensity": 20, "raman_active": true, "kinetic_energy": "S 59%, Ge 41%"}, {"frequency_cm-1": 345, "symmetry": "B1 (∥ a)", "relative_intensity": 58, "raman_active": true, "kinetic_energy": "S 87%", "motion": "stretches Ge–S"}, {"frequency_cm-1": 348, "symmetry": "B2 (∥ b)", "relative_intensity": 32, "raman_active": true, "kinetic_energy": "S 83%, Ge 17%", "motion": "stretches Ge–S"}, {"frequency_cm-1": 361, "symmetry": "A1 (∥ c)", "relative_intensity": 44, "raman_active": true, "kinetic_energy": "S 72%, Ge 28%", "motion": "stretches Ge–S"}, {"frequency_cm-1": 366, "symmetry": "B2 (∥ b)", "relative_intensity": 100, "raman_active": true, "kinetic_energy": "S 73%, Ge 27%", "motion": "stretches Ge–S"}, {"frequency_cm-1": 370, "symmetry": "B1 (∥ a)", "relative_intensity": 89, "raman_active": true, "kinetic_energy": "S 77%, Ge 23%", "motion": "stretches Ge–S"}, {"frequency_cm-1": 377, "symmetry": "B2 (∥ b)", "relative_intensity": 21, "raman_active": true, "kinetic_energy": "S 69%, Ge 31%", "motion": "stretches Ge–S"}, {"frequency_cm-1": 433, "symmetry": "A1 (∥ c)", "relative_intensity": 24, "raman_active": true, "kinetic_energy": "S 58%, Ge 42%", "motion": "stretches Ge–S"}, {"frequency_cm-1": 434, "symmetry": "B1 (∥ a)", "relative_intensity": 5, "raman_active": true, "kinetic_energy": "S 59%, Ge 41%", "motion": "stretches Ge–S"}], "all_absorbing_lines_cm-1": [37, 49, 53, 74, 95, 100, 100, 100, 104, 118, 129, 133, 137, 145, 145, 163, 174, 180, 183, 230, 339, 345, 348, 361, 366, 368, 370, 373, 376, 377, 388, 398, 403, 403, 408, 423, 433, 434], "their_relative_intensities": [0, 0, 0, 0, 1, 0, 2, 1, 1, 0, 0, 2, 12, 20, 0, 0, 0, 1, 17, 0, 1, 58, 32, 44, 100, 0, 89, 9, 5, 21, 1, 2, 8, 0, 6, 6, 24, 5]}, "structure": {"cell": {"a": 11.76, "b": 22.523, "c": 6.891}, "sites": [["Ge", "8a", 0, 0, 0], ["Ge", "16b", 0.1241, 0.1124, 0.2663], ["S", "16b", 0.0498, 0.4258, 0.3033], ["S", "16b", 0.0597, 0.3717, 0.8171], ["S", "16b", 0.0908, 0.2712, 0.4115]], "relaxed_in": "r²SCAN+rVV10", "starting_structure": "a calculated one from the Materials Project"}, "ground_state": {"method": "r²SCAN+rVV10", "program": "dft", "energy_above_hull_meV_per_atom": 7, "magnetic_order": "none"}, "notes_on_the_results": {"notes": ["The second strongest line, at 370 cm⁻¹, is 89% as strong as the strongest, so a small error could make them change places.", "The Born charges, as means over directions and each element's atoms, are 2.73 for Ge and −1.36 for S.", "The remaining notes are on the crystal's structure and ground state.", "The crystal lies 7 meV per atom above another structure of this formula, a measured one (COD 1528803) in space group I-42d."]}, "run_times": {"this_property": ["r²SCAN+rVV10 finite-difference Γ-point phonons with their ground state (18 atoms, 32 k-points): 59 s on one H100 GPU.", "r²SCAN DFPT permittivity and Born charges with their ground state (18 atoms, 32 k-points, 432-point k-mesh for the field's response in a reduced basis): 5.5 min on 16 vCPUs (AMD EPYC).", "Together these used 88 vCPU-minutes and 59 s of an H100."]}}